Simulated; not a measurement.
{"material": "amorphous In₇₉Ga₂₁ oxide", "family": "amorphous oxide semiconductors", "design": {"base": "In", "second": "Ga", "second_percent": 21, "third": null, "third_percent": 0, "fourth": null, "fourth_percent": 0}, "nominal_atomic_percent": {"Ga": 8.4, "In": 31.6, "O": 60.0}, "method": "One cell of this glass, which learned potentials quenched from the melt and DFT then relaxed. One cell's values scatter about the glass's. Springs kept the hot anions from pairing. So fast a quench leaves more disorder than a real glass has, and the composition may really crystallise or unmix. VASP then calculated the cells in r²SCAN+rVV10 at one k-point, without spin. A cell counts as relaxed if no force is over 0.15 eV/Å. A learned potential proposes how the ions follow a strain or a field, and directions in which it slides are pinned. That can leave one cell's modulus a fifth too high. The moduli are Voigt's averages, an upper bound. Neighbours are counted within 1.32 times the cation's usual distance to its three nearest anions, and their means are over the cations. The mean bond length averages each kind of bond's median. The formation energy is from the elements' crystals and molecules, whose runs had their own cutoff and k-meshes, with no correction. The electrons' responses are plain r²SCAN's. ε∞ is from our DFT code, by perturbation theory on a 3×3×3 mesh, with the cells as VASP had relaxed them. The ions' part of κ is VASP's, with Born charges from a finite field at one k-point. The spectrum is VASP's, of independent electrons on a 3×3×3 mesh, with the empty bands raised by HSE06's shift. Tauc's line is fitted where α is 30,000 to 200,000 per cm, and no gap is given where it ends well below the cells' lowest transitions. The index is at 633 nm, from our DFT code's ε∞, with that spectrum's dispersion.", "check_against_measurements": {"summary": "Against measurements on dense films and bulk glasses of oxides and oxynitrides, this method's mean error, and its root-mean-square error in a change, were: density 1% low and 5% (45 cases); Young's modulus 18% low and 21% (29 cases); index 1% high and 3% (34 cases); dielectric constant κ 3% low and 37% (76 cases); Tauc gap 13% low and 23% (31 cases, and 1 with no value). Over amorphous materials of all sorts, they were 1% high and 2% for 50 bond lengths, and 1% high and 13% for 53 coordination numbers. No formation energy or thermal conductivity was compared. Those cases had ε∞ from VASP's finite field at one k-point, so the index and κ with our DFT code's ε∞ haven't been compared with measurements.", "properties": {"density": {"bar": "met", "least_change_taken_as_resolved": "12%"}, "Young's modulus": {"bar": "missed, with an error in a change of 21% (23% among films), against a bar of 11% and 64% for predicting no change", "least_change_taken_as_resolved": "26%"}, "refractive index": {"bar": "missed, with an error in a change of 4.1% among films, against a bar of 3.5% and 19% for predicting no change", "least_change_taken_as_resolved": "7%"}, "dielectric constant κ": {"bar": "missed, with an error in a change of 37% (45% among films), against a bar of 15% and 90% for predicting no change", "least_change_taken_as_resolved": "57%"}, "mean bond length": {"bar": "missed, with an error in a change of 2.7% among films, against a bar of 2% and 22% for predicting no change", "least_change_taken_as_resolved": "4%"}, "mean coordination number": {"bar": "missed, with an error in a change of 13% (15% among films), against a bar of 10% and 69% for predicting no change", "least_change_taken_as_resolved": "17%"}}}, "atoms_in_the_cell": {"Ga": 8, "In": 32, "O": 60}, "density_g_per_cm3": 6.649, "youngs_modulus_gpa": 113.489, "mean_coordination": 5.4, "mean_bond_length_angstrom": 2.116, "formation_energy_ev_per_atom": -1.843, "static_dielectric_constant": 18.834, "refractive_index": 2.156, "bulk_modulus_gpa": 114.638, "shear_modulus_gpa": 42.505, "electronic_dielectric_constant": 4.371, "hse06_gap_between_levels_at_gamma_ev": 2.317, "failures": [], "structure_from_the_learned_potential": {"cubic_cell_side_angstrom": 10.906, "positions_angstrom": {"Ga": [[3.236, 6.08, 4.836], [10.666, 2.476, 3.242], [10.251, 0.2, 5.805], [10.057, 5.184, 5.286], [4.856, 9.576, 3.35], [0.809, 8.907, 9.988], [3.424, 9.927, 10.515], [3.746, 1.869, 10.732]], "In": [[3.82, 8.692, 7.604], [3.228, 6.866, 10.671], [2.211, 3.103, 5.046], [8.429, 5.035, 2.766], [2.533, 0.77, 7.725], [6.067, 1.486, 8.824], [6.425, 7.682, 9.224], [1.657, 6.097, 7.628], [8.459, 7.214, 0.34], [1.623, 8.768, 4.816], [9.011, 10.878, 8.974], [9.701, 7.478, 7.595], [10.145, 9.952, 1.542], [8.898, 8.175, 3.887], [5.625, 6.636, 2.353], [8.618, 2.259, 0.621], [7.857, 0.411, 3.711], [5.568, 2.461, 2.963], [8.252, 2.764, 5.91], [7.918, 4.525, 8.558], [0.099, 4.583, 10.788], [0.483, 6.977, 2.234], [4.259, 4.157, 7.943], [7.214, 9.348, 6.399], [2.666, 4.357, 1.869], [5.831, 4.42, 0.298], [5.141, 0.837, 5.815], [10.875, 2.898, 7.973], [0.815, 1.427, 0.054], [2.939, 0.734, 2.814], [6.504, 10.401, 0.884], [6.541, 6.138, 5.828]], "O": [[9.967, 6.293, 3.702], [0.222, 3.886, 4.522], [10.873, 8.862, 3.227], [2.301, 1.983, 9.524], [2.348, 9.925, 8.938], [2.749, 7.492, 6.274], [9.711, 1.125, 7.358], [4.365, 2.087, 7.437], [10.191, 2.586, 10.004], [1.573, 5.89, 0.801], [6.447, 6.416, 0.002], [4.921, 3.151, 9.812], [3.204, 4.495, 3.795], [5.812, 7.957, 7.243], [8.209, 9.749, 2.347], [8.392, 6.542, 8.964], [10.724, 10.505, 10.193], [1.374, 2.104, 6.693], [4.442, 8.438, 9.684], [3.083, 9.767, 3.73], [7.184, 1.401, 1.921], [7.703, 3.852, 10.523], [0.018, 6.471, 6.294], [5.051, 6.584, 4.441], [9.492, 4.157, 6.99], [2.576, 0.418, 0.747], [10.301, 1.052, 1.638], [8.141, 7.469, 5.768], [9.255, 3.243, 2.371], [3.99, 1.898, 4.371], [4.028, 2.749, 1.448], [2.226, 8.625, 0.315], [8.696, 9.203, 7.909], [2.042, 7.01, 3.723], [1.054, 3.23, 1.225], [3.387, 5.875, 8.875], [8.082, 4.745, 4.926], [4.838, 0.329, 10.32], [2.918, 4.782, 6.346], [9.661, 5.654, 1.01], [9.558, 1.543, 4.612], [5.255, 8.618, 1.851], [0.571, 7.621, 8.745], [4.21, 5.637, 1.119], [6.355, 4.403, 2.372], [7.498, 8.984, 10.52], [10.431, 8.172, 0.541], [0.74, 10.046, 6.135], [6.106, 10.014, 4.64], [7.626, 0.827, 10.218], [6.724, 1.911, 4.734], [7.689, 7.015, 2.499], [1.352, 1.668, 3.651], [7.343, 2.716, 7.764], [0.683, 4.662, 8.826], [6.089, 5.173, 7.59], [3.668, 10.423, 6.522], [5.005, 0.283, 2.372], [6.459, 0.1, 7.339], [8.839, 10.005, 5.11]]}}, "structure_relaxed_by_dft": {"cubic_cell_side_angstrom": 10.904, "positions_angstrom": {"Ga": [[3.244, 6.073, 4.834], [10.663, 2.468, 3.245], [10.256, 0.206, 5.823], [10.066, 5.186, 5.284], [4.861, 9.565, 3.347], [0.801, 8.909, 9.989], [3.42, 9.922, 10.52], [3.73, 1.872, 10.718]], "In": [[3.822, 8.676, 7.604], [3.212, 6.866, 10.669], [2.228, 3.09, 5.049], [8.426, 5.045, 2.764], [2.512, 0.743, 7.696], [6.058, 1.492, 8.821], [6.398, 7.654, 9.224], [1.666, 6.092, 7.624], [8.455, 7.224, 0.335], [1.622, 8.753, 4.825], [8.985, 10.871, 8.978], [9.706, 7.457, 7.6], [10.144, 9.954, 1.55], [8.901, 8.176, 3.892], [5.625, 6.642, 2.348], [8.605, 2.265, 0.63], [7.853, 0.411, 3.713], [5.565, 2.476, 2.979], [8.251, 2.774, 5.916], [7.911, 4.526, 8.574], [0.094, 4.586, 10.789], [0.491, 6.986, 2.232], [4.26, 4.149, 7.933], [7.23, 9.339, 6.406], [2.669, 4.363, 1.877], [5.798, 4.406, 0.311], [5.146, 0.828, 5.819], [10.883, 2.901, 7.978], [0.806, 1.431, 0.05], [2.937, 0.719, 2.816], [6.501, 10.398, 0.876], [6.538, 6.145, 5.838]], "O": [[9.972, 6.296, 3.692], [0.246, 3.891, 4.515], [10.884, 8.874, 3.238], [2.28, 1.968, 9.499], [2.339, 9.917, 8.936], [2.759, 7.484, 6.265], [9.708, 1.135, 7.375], [4.349, 2.077, 7.419], [10.173, 2.605, 10.01], [1.563, 5.888, 0.802], [6.445, 6.402, 0.01], [4.901, 3.155, 9.789], [3.247, 4.473, 3.796], [5.814, 7.957, 7.235], [8.202, 9.75, 2.333], [8.39, 6.543, 8.97], [10.713, 10.515, 10.192], [1.36, 2.095, 6.679], [4.434, 8.431, 9.688], [3.076, 9.746, 3.722], [7.18, 1.417, 1.936], [7.66, 3.827, 10.522], [0.041, 6.489, 6.279], [5.057, 6.598, 4.441], [9.497, 4.174, 7.002], [2.57, 0.427, 0.748], [10.298, 1.059, 1.648], [8.153, 7.458, 5.777], [9.273, 3.267, 2.356], [3.987, 1.881, 4.37], [4.067, 2.782, 1.42], [2.214, 8.625, 0.339], [8.743, 9.209, 7.883], [2.04, 6.99, 3.715], [1.079, 3.225, 1.208], [3.396, 5.876, 8.869], [8.077, 4.748, 4.928], [4.837, 0.329, 10.308], [2.92, 4.771, 6.343], [9.64, 5.652, 0.993], [9.552, 1.552, 4.62], [5.248, 8.616, 1.826], [0.579, 7.604, 8.75], [4.198, 5.652, 1.125], [6.35, 4.418, 2.386], [7.484, 8.983, 10.497], [10.425, 8.174, 0.544], [0.778, 10.072, 6.145], [6.123, 10.0, 4.641], [7.611, 0.83, 10.226], [6.718, 1.909, 4.748], [7.686, 7.032, 2.507], [1.356, 1.657, 3.657], [7.312, 2.736, 7.753], [0.711, 4.655, 8.83], [6.079, 5.2, 7.613], [3.685, 10.402, 6.518], [5.003, 0.281, 2.364], [6.486, 0.1, 7.345], [8.852, 10.004, 5.109]]}}, "run_times": ["melt and quench on the learned potential PET-MAD-S 1.6, 4 runs (100 atoms): 2,100 to 4,160 s each on 16 vCPUs (AMD EPYC, Intel Xeon).", "r²SCAN response to a field in our DFT code, 4 runs (100 atoms): 27 to 30 s each on one H100."]}